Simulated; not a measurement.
{"formula": "NbPd15Sn4", "space_group": "P4/mmm", "property": "optical response and colour of a metal", "method": {"name": "r²SCAN", "program": "dft", "known_error": "In our tests on 21 metals, its reflectance near 633 nm missed the measured one by 4 percentage points in the median, but by 19 to 28 in copper, TiN and AuAl₂, and in an earlier test by 38 in VN."}, "notes": ["The spectrum is that of independent particles, without local fields or spin–orbit coupling. The free electrons' damping isn't calculated, but taken as 0.1 eV. The transitions between bands are smeared by 0.1 eV, and their lifetimes, which would smooth peaks and dips, are left out.", "A reflectance is a flat surface's at normal incidence, and the colour is that of its mirror reflection in daylight. They and ε are means over polarisations. The film is free-standing and has that mean ε, and the sunlight is AM1.5G. The sphere is far smaller than the wavelength, and a value for a range is a mean over photon energy.", "The lowest plasmon is taken as the first energy at which ε₁ rises through zero with an ε₂ under 2, or under 5 if that zero is sharp."], "values": {"unscreened_plasma_energy_of_free_electrons_eV": 1.97, "least_unscreened_plasma_energy_over_polarisations_eV": 1.36, "polarisation_of_plasmon_and_onset": "across c", "lowest_plasmon_eV": null, "interband_onset_eV": null, "reflectance_percent": {"450 nm": 60, "550 nm": 66, "633 nm": 66, "650 nm": 66}, "permittivity_at_633_nm": {"ε1": -6.8, "ε2": 35}, "interband_ε2": {"0.5 eV": 48, "0.75 eV": 46, "1 eV": 52, "1.25 eV": 52, "1.5 eV": 50, "2 eV": 34, "3 eV": 15, "5 eV": 6.4}, "plasmonic_quality_−ε1/ε2_at_633_nm": 0.19, "colour_CIELAB": {"L*": 85, "a*": -1, "b*": 5, "C*": 5}, "sunlight_absorbed_by_an_opaque_piece_percent": 36, "daylight_through_a_10_nm_film_percent": 15, "width_of_hyperbolic_range_eV": 0.0, "absorption_of_a_small_sphere_in_water_um2_per_um3": {"400 to 700 nm": 12, "700 to 1350 nm": 2.6}, "mean_interband_ε2_from_800_to_2500_nm": 49}, "structure": {"cell": {"a": 3.986, "c": 19.978}, "sites": [["Nb", "1a", 0, 0, 0], ["Pd", "1c", 0.5, 0.5, 0], ["Pd", "2e", 0, 0.5, 0.5], ["Pd", "2h", 0.5, 0.5, 0.1961], ["Pd", "2h", 0.5, 0.5, 0.3987], ["Pd", "4i", 0, 0.5, 0.0947], ["Pd", "4i", 0, 0.5, 0.2985], ["Sn", "2g", 0, 0, 0.2013], ["Sn", "2g", 0, 0, 0.4004]], "relaxed_in": "r²SCAN", "starting_structure": "a calculated one from the Alexandria database"}, "ground_state": {"method": "r²SCAN", "program": "dft", "energy_above_hull_meV_per_atom": 0, "magnetic_order": "none"}, "notes_on_the_results": {"notes": ["The free electrons' plasma energy is 1.97 eV (2.2 across c and 1.4 along c). The plasmon is given for light polarised across c, where the crystal conducts best. That polarisation's ε₁ first rises through zero at 0.24 eV, but with an ε₂ of 67 that is too damped to count as a plasmon. That polarisation has no plasmon up to 24 eV.", "Up to 8 eV, the mean ε₂ of the transitions between bands has a local peak of 53 at 1.2 eV. For light polarised across c, the ε₂ of the transitions between bands is already over 1 at 0.3 eV, the lowest energy that is looked at, so no onset is given.", "At 633 nm, depending on the polarisation, it reflects 66% across c and 64% along c, a contrast of 3 points by the unrounded values.", "The absorption of a small sphere of it in water has no strong, clear peak between 0.5 and 5 eV, but rises to 72 μm² per μm³ by 5 eV. The sphere's plasmon needs ε₁ near −3.5 and a small ε₂.", "From 1.58 eV to 1.71 eV, ε₁ is negative for one polarisation and positive for another. But to count as hyperbolic it has to be larger in size than ε₂ in both, and no such range is 0.05 eV wide. Within that stretch it comes nearest at 1.66 eV, where ε is −2.0 + 45i across c and 1.9 + 43i along c."]}, "run_times": {"this_property": ["r²SCAN single point with independent-particle optics (20 atoms, 256 k-points, 128-point k-mesh for the optics, 350 bands, k·p interpolation between the k-points): 2.0 min on 16 vCPUs (Intel Xeon)."]}}